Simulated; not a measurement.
{"formula": "ScNi2Ir", "space_group": "P4/mmm", "property": "Bader charges", "method": {"name": "r²SCAN, with Bader's analysis of the density", "program": "our DFT code", "known_error": "In our tests on over 100 crystals, our DFT code's and VASP's mean charges of an element differed by 0.01 e in the median, and by about 0.3 e at most, in perchlorates, where our DFT code's match a calculation with all the electrons."}, "notes": ["A Bader charge is not an oxidation state: in a salt it's usually smaller, and in an alloy it also counts how the atoms share the space.", "Our own script averages the atoms' charges, and gives any maximum of the density on a bond between two like atoms of a non-metal or metalloid to those atoms.", "Electrons between the atoms, as in an electride, count as an atom's unless the density has a maximum there.", "The values leave out spin–orbit coupling.", "The remaining notes are on the crystal's structure and ground state.", "r²SCAN can give a metal moments that are too large, or that the real one lacks, and can choose the wrong order."], "values": {"mean_charges_e": {"Sc": 1.56, "Ni": -0.23, "Ir": -1.1}, "mean_basin_volumes_Å3": {"Sc": 9.0, "Ni": 12.6, "Ir": 19.4}}, "structure": {"cell": {"a": 3.765, "c": 3.783}, "sites": [["Sc", "1a", 0, 0, 0], ["Ni", "2e", 0, 0.5, 0.5], ["Ir", "1c", 0.5, 0.5, 0]], "relaxed_in": "r²SCAN", "starting_structure": "a calculated one from the Alexandria database"}, "ground_state": {"method": "r²SCAN", "program": "our DFT code", "energy_above_hull_meV_per_atom": 84, "magnetic_order": "ferromagnetic"}, "run_times": {"this_property": ["Our DFT code, r²SCAN single point with Bader charges (4 atoms, 3,920 k-points, spin-polarised): 68 s on 4 vCPUs (AMD EPYC)."]}}